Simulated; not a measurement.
{"formula": "Rb2AuPuO6", "space_group": "I4/mmm", "property": "refractive index and optical absorption", "method": {"name": "r²SCAN by independent particles, moved to HSE06's gap, without excitons, local fields, phonons or spin–orbit coupling", "program": "dft", "known_error": "We have no test on magnets, and in our tests on 54 other crystals with direct gaps over 1.2 eV, it missed the refractive index measured below the gap by 3% on average."}, "notes": ["Spin–orbit coupling, which is left out, splits a partly filled f shell, and may change the gap and this spectrum markedly.", "The onsets share the error of HSE06's gap. We have no test on such magnets, and in our tests on four magnetic dioxides of actinides HSE06 missed the measured gap by 0.3 eV on average.", "The remaining notes are on the crystal's structure and ground state.", "A partly filled 5f shell has several states in r²SCAN, and a calculation can end in one that is up to 0.1 eV per atom above the lowest, with another gap and another ranking of the magnetic orders.", "r²SCAN puts the filled 5f levels of plutonium too high and the empty ones too low, so the real gap may be much wider than r²SCAN's, as it was by 1.5 to 2 eV in our tests of three dioxides.", "With spin–orbit coupling a gap in r²SCAN is usually too narrow, so it needn't be nearer the real one than the gap without.", "r²SCAN can choose the wrong magnetic order, or give one to a crystal that really has none."], "caution": "Some of these results are doubtful; see the notes after them.", "structure": {"cell": {"a": 5.752, "c": 9.873}, "sites": [["Rb", "4d", 0, 0.5, 0.25], ["Au", "2a", 0, 0, 0], ["Pu", "2b", 0, 0, 0.5], ["O", "4e", 0, 0, 0.3149], ["O", "8h", 0.2428, 0.2428, 0]], "relaxed_in": "r²SCAN", "starting_structure": "a calculated one from the Alexandria database"}, "values": {"refractive_index_at_long_wavelengths": 2.51, "electronic_permittivity": 6.29, "refractive_index_at_589_nm": 3.32, "refractive_index_at_589_nm_by_polarisation": {"across c": 3.78, "along c": 2.12}, "birefringence_at_long_wavelengths": 0.691, "birefringence_at_589_nm": 1.78, "abbe_number": null, "onset_of_direct_absorption_at_1_per_μm_eV": 1.87, "onset_above_band_gap_eV": 0.05, "onset_of_direct_absorption_at_10_per_μm_eV": 2.24, "direct_absorption_at_589_nm_per_μm": 2.0, "efficiency_of_an_ideal_solar_cell_0.5_μm_thick_by_direct_absorption_percent": 23.3}, "ground_state": {"method": "r²SCAN", "program": "dft", "energy_above_hull_meV_per_atom": 22, "magnetic_order": "antiferromagnetic"}, "notes_on_the_results": {"notes": ["Every transition is moved up by 0.88 eV, which makes the least direct gap 1.87 eV, as in HSE06. The band gap in HSE06 is 1.82 eV, and without phonons nothing is absorbed between the two.", "The transition across r²SCAN's least direct gap is weak: its Kane energy 2|p|²/m is 0.04 eV, as a mean over polarisations (0.06 across c and 0.00 along c). That is summed over the 2 transitions within about 0.03 eV of the lowest. The first transition at that point whose mean Kane energy is 1 eV or more lies 0.44 eV higher.", "Some polarisation reaches 1 per μm at 1.87 eV, and at 2.36 eV all of them do, a spread of 0.49 eV. By axis, it is first reached at 1.87 eV across c and 2.36 eV along c.", "Up to 9 eV, the mean ε₂, smoothed by 0.1 eV, has peaks of 12 at 2.5 eV, 4.1 at 4.8 eV, 4.6 at 5.5 eV and 3.6 at 6.5 eV.", "Light of 589 nm lies above the direct gap, so the index there is the real part of a complex one, which we haven't tested and which can change fast with the wavelength. The mean index doesn't rise from 656 nm to 486, where it is 3.06 and 2.70, so it has no Abbe number.", "Sunlight (AM1.5G) offers 19.0 mA/cm² above the band gap of 1.82 eV, of which a film 500 nm thick on a mirror, with no reflection at its front, absorbs 16.7. With only the radiative loss of a perfect absorber with that gap, a film's efficiency would be 23.3%.", "In a magnet one shift for all transitions is crude, and those within an ion's own shell, which colour many such crystals, are missing. With Pu, spin–orbit coupling could lower the edge by anything from almost nothing to about 1.2 eV, and no value from this spectrum is corrected for that. If p, d or f levels of Au and Pu form a band edge, spin–orbit coupling mixes them, which can brighten a weak or forbidden transition, though not one that parity forbids, and can shrink the spread between polarisations. r²SCAN misplaces the f levels of Pu, so the transitions from or to them are unreliable.", "The order of its spins splits polarisations that the given structure makes alike, so the spread of the onsets is unsure, and the birefringence may owe something to that order.", "The remaining notes are on the crystal's structure and ground state.", "The ground state's moments on plutonium are the spins alone, without the orbital moments that spin–orbit coupling brings. The real moments on plutonium, and their order, may be quite different, or they may vanish."]}, "run_times": {"this_property": ["HSE06 single point with band energies (20 atoms, 24 k-points, bands at 8 k-points, spin-polarised): 8.1 min on 16 vCPUs (Intel Xeon).", "PBEsol+U single point, 2 runs (20 atoms, 15 k-points, spin-polarised): 23 to 38 s each on 4 vCPUs (Intel Xeon).", "PBEsol+U search for the lowest filling of the orbitals (20 atoms, 15 k-points, spin-polarised, light settings): 5.1 min on 4 vCPUs (Intel Xeon).", "HSE06 single point (20 atoms, 24 k-points, spin-polarised): 4.5 min on 16 vCPUs (Intel Xeon).", "r²SCAN single point with independent-particle optics, 2 runs (20 atoms, 128 k-points, spin-polarised): 1.8 min (1 k-point for the optics, 51 empty bands) and 22 min (91 empty bands, k·p interpolation between the k-points) on 16 vCPUs (Intel Xeon).", "Together these used 10 vCPU-hours."]}}